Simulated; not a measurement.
{"material": "amorphous Mg₀.₆Be₀.₄O₁ on GaN", "family": "amorphous insulators on GaN and silicon carbide", "design": {"channel": "GaN", "host": "Mg", "guest": "Be", "share": 0.4, "nitrogen": 0}, "what": "one cell of amorphous Mg₀.₆Be₀.₄O₁", "formula": "Be28Mg42O70", "method": "Quenched from the melt with the learned potential PET-MAD, which also gave the vibrations, and relaxed with its cell in r²SCAN (our DFT code). The gap with vibrations is from one snapshot, so its difference from the gap at rest is noisy. A gap is at Γ. It passes over one filled level for every 20 anions, and up to as many empty ones that are spread over fewer than ten atoms. The optical permittivity is from r²SCAN in VASP.", "check_against_measurements": {"summary": "Barriers for holes were compared with 18 photoemission values from three groups, mostly of simple oxides on GaN. A change of insulator within one group's values was 0.63 eV off, against 1.03 eV for predicting no change, but among the metal oxides alone it was hardly better than predicting no change. Barriers for electrons failed the same check (1.6 eV off, no better than no change), and oxynitrides, the interface's own dipole and the other properties are unchecked.", "properties": {"barrier for holes": {"bar": "missed, with an error in a change of 0.63 eV, where 0.5 was allowed and predicting no change gives 1.03", "least_change_taken_as_resolved": "0.65 eV"}}, "failed": {"barrier for electrons": "an error in a change of 1.63 eV, against a bar of 0.50 and 1.60 for predicting no change"}}, "known_limit": "Against 12 measured cases on GaN and SiC, ten of this method's conduction edges were within about 0.8 eV, as often high as low. MgO's was about 3 eV too low, and that of an oxide of Al and Ti 1.5 eV too high. So a change in the barrier for electrons between insulators was no better than predicting none.", "caveats": ["By our own rule, a cell is partly crystallised if its cations' strongest Bragg peak is over half a perfect crystal's. Glassy ones have 0.15 to 0.4 of it, and some lie between.", "The hybrid's gaps of these glasses can miss those of real films by about 2 eV either way. Silica's is 9.9 eV against a measured 8.9 (Afanas'ev and Stesmans, 2000), and MgO's barriers on GaN are 2.3 eV for holes and 0.1 for electrons, against a measured 1.2 and 2.8 (Supardan and colleagues, 2019)."], "quench_ps": 15.3, "partly_crystallised": false, "density_g_cm3": 2.741, "optical_permittivity_zz": 2.752, "gap_ev": {"r2scan": 4.072, "hse06": 5.086, "dielectric_dependent_pbe0": 6.913, "dielectric_dependent_pbe0_with_vibrations": 6.719}, "cations": {"Be": {"anions_around": 3.5, "median_bond_angstrom": 1.6}, "Mg": {"anions_around": 4.714, "median_bond_angstrom": 2.028}}, "largest_force_left_ev_angstrom": 0.025, "structure_from_learned_potential": {"lattice_angstrom": [[11.321, 0.0, 0.0], [0.0, 11.321, 0.0], [0.0, 0.0, 11.321]], "sites_fractional": [["O", 0.7162, 0.8638, 0.1212], ["Be", 0.0396, 0.3664, 0.6673], ["O", 0.9286, 0.3428, 0.7483], ["O", 0.7953, 0.4989, 0.946], ["O", 0.737, 0.8251, 0.6648], ["Be", 0.5251, 0.5935, 0.4176], ["Mg", 0.8918, 0.8971, 0.6263], ["Be", 0.5305, 0.9117, 0.9564], ["Be", 0.3347, 0.5334, 0.98], ["O", 0.6126, 0.4368, 0.4691], ["Mg", 0.3396, 0.1857, 0.5603], ["Mg", 0.2033, 0.7191, 0.9748], ["O", 0.6115, 0.0252, 0.9769], ["Be", 0.1171, 0.547, 0.1187], ["Mg", 0.4968, 0.7054, 0.0143], ["O", 0.3711, 0.6773, 0.8968], ["O", 0.8867, 0.0689, 0.5759], ["O", 0.5659, 0.5682, 0.7771], ["Be", 0.9395, 0.7337, 0.115], ["O", 0.1929, 0.5511, 0.2491], ["Mg", 0.2668, 0.0089, 0.9143], ["Be", 0.8079, 0.0761, 0.4577], ["Be", 0.7111, 0.7824, 0.0036], ["Mg", 0.9896, 0.0573, 0.2142], ["O", 0.0244, 0.3387, 0.5368], ["O", 0.6586, 0.646, 0.0496], ["Mg", 0.3972, 0.2879, 0.8888], ["O", 0.7729, 0.2376, 0.4379], ["O", 0.5675, 0.6701, 0.5286], ["Be", 0.7973, 0.616, 0.0295], ["Mg", 0.3593, 0.6256, 0.2439], ["Mg", 0.7196, 0.4964, 0.3479], ["O", 0.1415, 0.4261, 0.7293], ["O", 0.5433, 0.0523, 0.7186], ["O", 0.3688, 0.4561, 0.866], ["Be", 0.0627, 0.7636, 0.4984], ["O", 0.2814, 0.3512, 0.4966], ["O", 0.1212, 0.2926, 0.326], ["Mg", 0.7151, 0.2439, 0.2714], ["O", 0.6801, 0.0057, 0.4714], ["O", 0.1229, 0.9977, 0.3111], ["Mg", 0.6446, 0.4935, 0.6306], ["O", 0.1036, 0.0617, 0.867], ["Mg", 0.0855, 0.4477, 0.8945], ["Mg", 0.6317, 0.9483, 0.6254], ["O", 0.1933, 0.5348, 0.0024], ["Mg", 0.1234, 0.9187, 0.736], ["Mg", 0.2345, 0.1201, 0.3378], ["O", 0.8503, 0.6324, 0.1738], ["Be", 0.9215, 0.5317, 0.2335], ["Mg", 0.7602, 0.0842, 0.9315], ["O", 0.078, 0.7531, 0.3511], ["O", 0.7532, 0.2398, 0.017], ["O", 0.4874, 0.8303, 0.682], ["O", 0.3903, 0.5512, 0.4039], ["O", 0.423, 0.3496, 0.2659], ["Mg", 0.5471, 0.2235, 0.694], ["O", 0.8617, 0.0462, 0.073], ["Be", 0.3422, 0.8579, 0.1142], ["O", 0.6125, 0.8077, 0.9092], ["Mg", 0.5383, 0.4569, 0.1711], ["O", 0.8927, 0.2369, 0.2053], ["Be", 0.4335, 0.96, 0.7394], ["O", 0.0782, 0.6893, 0.125], ["Be", 0.6655, 0.901, 0.3804], ["Mg", 0.8582, 0.5023, 0.7789], ["Mg", 0.2618, 0.9396, 0.539], ["Mg", 0.9102, 0.837, 0.3488], ["O", 0.5243, 0.227, 0.5045], ["O", 0.1125, 0.6375, 0.5512], ["Be", 0.838, 0.9199, 0.118], ["O", 0.8818, 0.1363, 0.824], ["O", 0.329, 0.5974, 0.6814], ["Mg", 0.1379, 0.6065, 0.7192], ["Be", 0.945, 0.2553, 0.8523], ["Be", 0.5351, 0.0745, 0.8669], ["O", 0.1154, 0.1427, 0.1069], ["O", 0.3675, 0.0373, 0.4396], ["Be", 0.1177, 0.6626, 0.2647], ["Mg", 0.8208, 0.3918, 0.0803], ["O", 0.43, 0.9729, 0.879], ["Mg", 0.688, 0.7179, 0.22], ["O", 0.5711, 0.1537, 0.2378], ["Mg", 0.0538, 0.2968, 0.1579], ["O", 0.2933, 0.9485, 0.7096], ["Mg", 0.6182, 0.738, 0.7561], ["Mg", 0.1375, 0.8622, 0.2056], ["Be", 0.4154, 0.5713, 0.8], ["Be", 0.4482, 0.2206, 0.2242], ["Be", 0.621, 0.2704, 0.9781], ["O", 0.3385, 0.1438, 0.1992], ["O", 0.9205, 0.7587, 0.5131], ["O", 0.9548, 0.9104, 0.7859], ["O", 0.1712, 0.1466, 0.5086], ["Mg", 0.8419, 0.223, 0.6472], ["O", 0.4704, 0.8659, 0.0785], ["O", 0.8971, 0.4966, 0.3642], ["O", 0.2314, 0.885, 0.041], ["O", 0.0333, 0.2867, 0.951], ["O", 0.2747, 0.1833, 0.9669], ["O", 0.1543, 0.7628, 0.8115], ["Be", 0.4698, 0.7588, 0.5657], ["Mg", 0.9501, 0.5744, 0.5165], ["O", 0.9977, 0.4612, 0.1405], ["Be", 0.6558, 0.2983, 0.512], ["Mg", 0.9682, 0.7515, 0.8521], ["Mg", 0.3267, 0.7706, 0.7553], ["Be", 0.1459, 0.2833, 0.4788], ["Mg", 0.5349, 0.0837, 0.4009], ["O", 0.9482, 0.8636, 0.1741], ["O", 0.5568, 0.2119, 0.873], ["Mg", 0.2819, 0.6295, 0.5134], ["O", 0.9977, 0.5864, 0.8212], ["Mg", 0.9365, 0.3217, 0.3865], ["O", 0.0945, 0.8942, 0.5612], ["O", 0.7081, 0.4022, 0.2104], ["O", 0.6885, 0.3137, 0.6507], ["O", 0.3799, 0.2619, 0.7112], ["Mg", 0.5827, 0.9854, 0.1523], ["O", 0.4163, 0.5678, 0.0928], ["O", 0.5547, 0.3765, 0.0183], ["O", 0.5836, 0.5997, 0.293], ["Mg", 0.2563, 0.409, 0.3266], ["O", 0.8577, 0.7407, 0.9853], ["Be", 0.9749, 0.0358, 0.8334], ["Be", 0.2528, 0.1557, 0.0994], ["Be", 0.1223, 0.1714, 0.9615], ["O", 0.5516, 0.9201, 0.3124], ["Mg", 0.4533, 0.3758, 0.4358], ["O", 0.8902, 0.0204, 0.3578], ["Mg", 0.7489, 0.716, 0.5321], ["Mg", 0.0364, 0.0376, 0.4691], ["O", 0.7412, 0.791, 0.3693], ["O", 0.3545, 0.7894, 0.4975], ["O", 0.3098, 0.7942, 0.2322], ["O", 0.8034, 0.5628, 0.6206], ["Be", 0.8409, 0.1744, 0.0977], ["Mg", 0.3944, 0.8798, 0.3536], ["Mg", 0.6205, 0.5066, 0.9315], ["Mg", 0.3023, 0.4108, 0.6855]]}, "structure_after_r2scan": {"lattice_angstrom": [[11.193, -0.055, 0.108], [-0.055, 11.352, -0.048], [0.108, -0.048, 11.412]], "sites_fractional": [["O", 0.7159, 0.865, 0.12], ["Be", 0.0389, 0.3698, 0.6683], ["O", 0.9276, 0.3428, 0.7506], ["O", 0.7947, 0.4993, 0.9474], ["O", 0.7386, 0.825, 0.6637], ["Be", 0.5199, 0.5982, 0.4149], ["Mg", 0.8964, 0.8953, 0.6267], ["Be", 0.5305, 0.9114, 0.9558], ["Be", 0.3349, 0.5342, 0.9787], ["O", 0.6163, 0.4329, 0.4685], ["Mg", 0.3353, 0.1873, 0.561], ["Mg", 0.2016, 0.7186, 0.9766], ["O", 0.6087, 0.027, 0.9763], ["Be", 0.117, 0.546, 0.1195], ["Mg", 0.4964, 0.7065, 0.0141], ["O", 0.3716, 0.677, 0.898], ["O", 0.8798, 0.0672, 0.5773], ["O", 0.5678, 0.5693, 0.7771], ["Be", 0.9396, 0.7322, 0.1169], ["O", 0.1928, 0.5501, 0.2472], ["Mg", 0.2668, 0.0077, 0.9201], ["Be", 0.8048, 0.077, 0.4577], ["Be", 0.7121, 0.7821, 0.0046], ["Mg", 0.988, 0.0594, 0.2151], ["O", 0.0237, 0.3478, 0.5377], ["O", 0.6572, 0.6473, 0.0499], ["Mg", 0.3979, 0.2888, 0.8889], ["O", 0.773, 0.2348, 0.4359], ["O", 0.5665, 0.668, 0.526], ["Be", 0.7963, 0.6154, 0.0309], ["Mg", 0.3616, 0.6242, 0.2421], ["Mg", 0.7169, 0.4989, 0.3445], ["O", 0.1419, 0.4288, 0.7298], ["O", 0.5451, 0.0515, 0.7183], ["O", 0.3709, 0.4568, 0.8649], ["Be", 0.0625, 0.7639, 0.497], ["O", 0.2816, 0.3516, 0.4967], ["O", 0.1185, 0.2956, 0.3284], ["Mg", 0.7173, 0.2443, 0.2709], ["O", 0.6757, 0.005, 0.4701], ["O", 0.1213, 0.9995, 0.3099], ["Mg", 0.6452, 0.4915, 0.629], ["O", 0.1053, 0.0608, 0.8703], ["Mg", 0.0836, 0.4487, 0.895], ["Mg", 0.6385, 0.9504, 0.6257], ["O", 0.1925, 0.5346, 0.0018], ["Mg", 0.1252, 0.9196, 0.7372], ["Mg", 0.2343, 0.121, 0.3388], ["O", 0.8479, 0.6307, 0.1743], ["Be", 0.9193, 0.5308, 0.2324], ["Mg", 0.7616, 0.0802, 0.9305], ["O", 0.0803, 0.7541, 0.3511], ["O", 0.7551, 0.2375, 0.0141], ["O", 0.4892, 0.8291, 0.6819], ["O", 0.3866, 0.5503, 0.4026], ["O", 0.4243, 0.3483, 0.2667], ["Mg", 0.5454, 0.2211, 0.6919], ["O", 0.8642, 0.044, 0.0689], ["Be", 0.3404, 0.8572, 0.1155], ["O", 0.6157, 0.808, 0.9098], ["Mg", 0.5387, 0.4545, 0.169], ["O", 0.8918, 0.2335, 0.2023], ["Be", 0.4353, 0.9586, 0.7378], ["O", 0.0787, 0.6882, 0.1272], ["Be", 0.6641, 0.9007, 0.3794], ["Mg", 0.8566, 0.5031, 0.7794], ["Mg", 0.2631, 0.9362, 0.5397], ["Mg", 0.9099, 0.8379, 0.3493], ["O", 0.5222, 0.2255, 0.5044], ["O", 0.1128, 0.6412, 0.5535], ["Be", 0.8405, 0.9188, 0.1152], ["O", 0.8841, 0.1352, 0.8224], ["O", 0.3308, 0.5996, 0.6828], ["Mg", 0.1387, 0.6079, 0.7201], ["Be", 0.9465, 0.2548, 0.8517], ["Be", 0.535, 0.0741, 0.8655], ["O", 0.115, 0.1462, 0.1078], ["O", 0.364, 0.0365, 0.4379], ["Be", 0.1218, 0.6645, 0.2637], ["Mg", 0.8215, 0.3906, 0.0775], ["O", 0.4295, 0.9674, 0.8768], ["Mg", 0.6851, 0.721, 0.2199], ["O", 0.5723, 0.1529, 0.2387], ["Mg", 0.0546, 0.2984, 0.1627], ["O", 0.2954, 0.9491, 0.7065], ["Mg", 0.62, 0.7391, 0.7571], ["Mg", 0.1353, 0.8631, 0.2066], ["Be", 0.417, 0.5726, 0.7999], ["Be", 0.45, 0.2198, 0.2237], ["Be", 0.6222, 0.2681, 0.9756], ["O", 0.3389, 0.1432, 0.1991], ["O", 0.9199, 0.7574, 0.5105], ["O", 0.9543, 0.9102, 0.7871], ["O", 0.166, 0.1513, 0.5079], ["Mg", 0.8402, 0.2194, 0.6542], ["O", 0.4694, 0.8667, 0.0777], ["O", 0.8957, 0.4974, 0.3631], ["O", 0.23, 0.8837, 0.0439], ["O", 0.0352, 0.286, 0.9485], ["O", 0.2775, 0.1826, 0.969], ["O", 0.1557, 0.7654, 0.8145], ["Be", 0.4714, 0.7589, 0.566], ["Mg", 0.9508, 0.5729, 0.5157], ["O", 0.9964, 0.4597, 0.1395], ["Be", 0.6571, 0.2961, 0.5108], ["Mg", 0.969, 0.7526, 0.8537], ["Mg", 0.3295, 0.7723, 0.7604], ["Be", 0.1447, 0.2873, 0.4792], ["Mg", 0.5339, 0.0832, 0.4005], ["O", 0.9479, 0.8628, 0.1749], ["O", 0.5575, 0.211, 0.8704], ["Mg", 0.2832, 0.6302, 0.5162], ["O", 0.9971, 0.5877, 0.8225], ["Mg", 0.9356, 0.3244, 0.3907], ["O", 0.0923, 0.8959, 0.5623], ["O", 0.7085, 0.4017, 0.2098], ["O", 0.6884, 0.3118, 0.6483], ["O", 0.3777, 0.2614, 0.7117], ["Mg", 0.5827, 0.9863, 0.1514], ["O", 0.4171, 0.5661, 0.0902], ["O", 0.5557, 0.3742, 0.0173], ["O", 0.5796, 0.6001, 0.291], ["Mg", 0.2575, 0.4119, 0.3286], ["O", 0.8598, 0.7403, 0.9884], ["Be", 0.9763, 0.0351, 0.8354], ["Be", 0.2537, 0.1568, 0.1007], ["Be", 0.1233, 0.1724, 0.963], ["O", 0.5519, 0.9184, 0.3092], ["Mg", 0.4552, 0.3739, 0.435], ["O", 0.8889, 0.0202, 0.3591], ["Mg", 0.7484, 0.7159, 0.5313], ["Mg", 0.0343, 0.0389, 0.4689], ["O", 0.7397, 0.7904, 0.3691], ["O", 0.3572, 0.7891, 0.4967], ["O", 0.3088, 0.7914, 0.2315], ["O", 0.8042, 0.5637, 0.623], ["Be", 0.8429, 0.1729, 0.0934], ["Mg", 0.3929, 0.8788, 0.3518], ["Mg", 0.6175, 0.5072, 0.932], ["Mg", 0.3046, 0.4115, 0.6881]]}, "run_times": ["r²SCAN and HSE06 on the channel's crystal in our DFT code (4 atoms): 11 s on 16 vCPUs (Intel Xeon).", "melt, quench and vibrations of the glass with PET-MAD, 6 runs (140 atoms): 1,570 to 3,437 s each on 4 vCPUs (AMD EPYC, Intel Xeon).", "r²SCAN relaxation of the glass in our DFT code, 6 runs (140 atoms): 161 to 598 s each on 16 vCPUs (Intel Xeon).", "levels of the glass in our DFT code, once with HSE06 and twice with dielectric-dependent PBE0, 6 runs (140 atoms): 346 to 838 s each on 16 vCPUs (Intel Xeon).", "melt and quench of the insulator on the channel with PET-MAD, 10 runs (323 atoms): 619 to 3,010 s each on 16 vCPUs (AMD EPYC, Intel Xeon).", "r²SCAN relaxation of the stack in our DFT code, 10 runs (413 atoms): 394 to 1,127 s each on 16 vCPUs (Intel Xeon)."]}